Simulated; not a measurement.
{"formula": "C26H20N2O2S4", "space_group": "P-1", "property": "Bader charges", "method": {"name": "r²SCAN+rVV10, with Bader's analysis of the density", "program": "our DFT code", "known_error": "In our tests on over 100 crystals, our DFT code's and VASP's mean charges of an element differed by 0.01 e in the median, and by about 0.3 e at most, in perchlorates, where our DFT code's match a calculation with all the electrons."}, "notes": ["Sites are numbered by element in the order of the structure's list, and are given only where an element's atoms differ by 0.05 e or more.", "A Bader charge is not an oxidation state: in a salt it's usually smaller, and in an alloy it also counts how the atoms share the space.", "Our own script averages the atoms' charges, and gives any maximum of the density on a bond between two like atoms of a non-metal or metalloid to those atoms."], "caution": "The crystal's structure or ground state is in some doubt; see the notes after the results.", "structure": {"cell": {"a": 7.132, "b": 7.557, "c": 10.923, "alpha": 104.39, "beta": 101.98, "gamma": 89.82}, "sites": [["C", "2i", 0.0039, 0.4631, 0.4375], ["C", "2i", 0.0699, 0.3518, 0.2173], ["C", "2i", 0.0788, 0.0579, 0.5397], ["C", "2i", 0.0795, 0.1374, 0.6724], ["C", "2i", 0.0799, 0.9032, 0.2767], ["C", "2i", 0.1528, 0.6561, 0.6546], ["C", "2i", 0.2307, 0.0153, 0.3528], ["C", "2i", 0.2349, 0.8338, 0.8849], ["C", "2i", 0.2356, 0.0956, 0.4866], ["C", "2i", 0.2355, 0.2542, 0.7481], ["C", "2i", 0.3455, 0.7326, 0.9787], ["C", "2i", 0.3881, 0.2906, 0.6952], ["C", "2i", 0.3889, 0.2122, 0.5661], ["H", "2i", 0.0773, 0.8421, 0.1752], ["H", "2i", 0.1472, 0.9361, 0.9324], ["H", "2i", 0.2353, 0.317, 0.8489], ["H", "2i", 0.2485, 0.6591, 0.0163], ["H", "2i", 0.331, 0.9006, 0.8425], ["H", "2i", 0.3511, 0.0464, 0.3138], ["H", "2i", 0.4395, 0.6363, 0.9323], ["H", "2i", 0.4349, 0.8311, 0.0604], ["H", "2i", 0.5076, 0.3818, 0.7554], ["H", "2i", 0.5074, 0.2406, 0.5247], ["O", "2i", 0.3008, 0.702, 0.6295], ["N", "2i", 0.1055, 0.7109, 0.7754], ["S", "2i", 0.1672, 0.3063, 0.0898], ["S", "2i", 0.1914, 0.4909, 0.3654]], "relaxed_in": "r²SCAN+rVV10", "starting_structure": "a measured one from the Crystallography Open Database"}, "values": {"mean_charges_e": {"C": 0.1, "H": 0.05, "O": -1.18, "N": -1.28, "S": 0.3}, "charges_of_unlike_sites_e": {"C1": -0.17, "C2": -0.02, "C3": -0.02, "C4": -0.02, "C5": -0.05, "C6": 1.5, "C7": -0.04, "C8": 0.33, "C9": -0.01, "C10": -0.06, "C11": -0.02, "C12": -0.04, "C13": -0.03, "H1": 0.06, "H2": 0.07, "H3": 0.05, "H4": 0.03, "H5": 0.07, "H6": 0.07, "H7": 0.03, "H8": 0.02, "H9": 0.05, "H10": 0.08, "S1": 0.18, "S2": 0.42}, "mean_basin_volumes_Å3": {"C": 9.6, "H": 6.8, "O": 18.8, "N": 10.5, "S": 27.6}}, "ground_state": {"method": "r²SCAN+rVV10", "program": "our DFT code", "energy_above_hull_meV_per_atom": 167, "magnetic_order": "none"}, "notes_on_the_results": {"notes": ["The remaining notes are on the crystal's structure and ground state.", "Its volume ends 6% smaller than in the measured structure from which it began. The calculation leaves out thermal and zero-point expansion.", "In our tests on crystals of molecules, so narrow a gap in r²SCAN+rVV10 was typically 25 to 40% narrower than HSE06's, which may itself be too narrow."]}, "run_times": {"this_property": ["Our DFT code, r²SCAN+rVV10 single point with Bader charges (54 atoms, 80 k-points): 18 s on 16 vCPUs (AMD EPYC)."]}}